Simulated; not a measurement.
{"material": "amorphous SiO₂/largely crystalline HfO₂ with an oxide layer of 75% Zr and 25% Pm", "family": "dipole layers between amorphous silica and largely crystalline hafnia", "design": {"dopant": "Zr", "codopant": "Pm", "share": 25}, "added_cations_1e14_per_cm2": {"Pm": 1.81, "Zr": 5.44}, "method": "Learned potentials made this structure. NEP89 quenched the two films, and PET-MAD relaxed them, and then, with every mass set to 25 u, melted the middle of the stack at 5000 K, held it at 3200 K for 4.5 ps, cooled it to 1400 K in 9 ps and then to 100 K, and relaxed it. r²SCAN in our DFT code at 500 eV (PAW, Γ point, dipole correction) then relaxed it for up to 12 steps, towards 0.12 eV/Å. Atoms tagged 0 stayed where the potentials put them, and those tagged 2 moved as one body. The undoped stacks' and crystalline oxides' values were calculated beforehand in our DFT code, with the same PAW files. A threshold shift is the vacuum step of a blank, which is the same stack with a layer of HfO₂, less this stack's. The learned potential is poor for open 4f shells, so it melted La in place of Pm, and only the DFT relaxation tells the two apart. There Pm is trivalent, with its 4f electrons held in the core, so their levels are left out of the gap.", "check_against_measurements": "This method missed its check: for six elements, differences between mean shifts were 0.32 V off, where 0.25 was allowed and predicting no change gives 0.44. That supports a large change's direction, and not its size. The other quantities are unchecked. No measured shift was compared for Pm. No measured shift was compared for Zr.", "limits": "There is no silicon channel, gate metal or fixed charge, and the layer was put at the interface by hand. The potentials have no explicit long-range electrostatics. PET-MAD's energies favour large dipoles more than r²SCAN's do, so it probably exaggerates differences between layers. The slab's free faces can set its gap. The melt's height is fixed by an assumed volume for each oxide, which the added thickness mostly repeats.", "note": "This is one small glass. Its step scatters from glass to glass by 0.6 to 1.2 V, depending on the layer, so only the mean of many is a prediction. A state's shares are as our DFT code divides it among the atoms, and another division would give other shares.", "caution": "Some of these results are doubtful; see the notes after them.", "zero_of_the_shifts": "The blank only adds HfO₂ to HfO₂, which should shift nothing, yet its vacuum step lies 0.26 ± 0.05 V from that of the stack with no layer, for an unknown cause. So the zero of these shifts is unsure by about that much, and those from the blank were mostly more negative than the measured ones. This layer's mean shift is negative from the blank and positive from the stack with no layer, so the calculation doesn't show which way it moves a threshold.", "threshold_shift_of_all_cells_V": {"mean": -0.224, "standard_error": 0.069, "cells": 126, "mean_from_the_stack_with_no_layer": 0.037}, "r2SCAN": {"vacuum_step_hafnia_less_silica_eV": -2.705, "slab_gap_eV": 3.457, "highest_filled_state_shares": {"O": 0.95, "Si": 0.03, "Hf": 0.0, "Pm": 0.01, "Zr": 0.0}, "lowest_empty_state_shares": {"O": 0.35, "Si": 0.0, "Hf": 0.24, "Pm": 0.0, "Zr": 0.4}, "threshold_shift_V": 1.079, "largest_force_left_eV_per_angstrom": 0.084, "dopants": {"Pm": {"effective_coordination_number": 5.03, "oxygen_bond_angstrom": 2.352, "share_of_its_oxygens_on_Si": 0.73, "share_of_its_oxygens_on_Hf": 0.18}, "Zr": {"effective_coordination_number": 5.68, "oxygen_bond_angstrom": 2.108, "share_of_its_oxygens_on_Si": 0.37, "share_of_its_oxygens_on_Hf": 0.63}}, "Si_O_Si_bridges": 40, "oxygens_on_one_Si": 16, "O_O_bonds": 0}, "structure_from_the_learned_potentials": {"cell_angstrom": [10.5, 10.5, 29.0], "elements": "O Si O O O O O O O O O O O Si Si Si O O Si Si O O O O Si Si O Si Si O Si O Si O O O O Si O Si Si O O O Si O O O O O Si O O O O O O O Si O Si O Si O O Si Si Si Si O O O O Hf O O O Hf O O O Hf O O Hf O O Hf Hf O O Hf O O O O Hf O O O O Hf Hf O Hf O Hf Hf O Hf O O O Hf O O Hf O O Hf O O O Hf Hf O Hf O O O O Hf Hf O O Hf O O O O O Hf O O Pm O O Zr O O O Zr O O O Zr Zr Pm O O O O Zr O O Zr O", "tags": "10011000111011110011001000001110011011000111110101101001111000011100110012112122211122112221111112212122222121121222112122112111221221122111222111111111111111111111111", "positions_angstrom": [[3.978, 3.638, 16.183], [8.002, 7.991, 5.971], [7.133, 3.147, 7.342], [7.719, 6.801, 9.441], [0.931, 5.319, 10.284], [8.863, 3.274, 5.434], [6.727, 7.056, 5.584], [1.797, 2.548, 8.421], [2.118, 8.636, 9.279], [7.351, 5.513, 12.467], [9.667, 4.214, 12.068], [3.029, 1.208, 6.507], [1.181, 10.222, 13.808], [7.917, 1.298, 13.668], [8.847, 5.358, 12.908], [6.052, 6.302, 11.916], [7.755, 9.486, 5.309], [6.931, 1.698, 5.085], [3.597, 3.046, 11.655], [5.446, 9.22, 11.747], [6.109, 5.636, 7.717], [7.339, 0.576, 7.445], [0.052, 1.999, 10.47], [2.779, 5.827, 8.322], [5.842, 5.8, 6.13], [6.678, 1.872, 8.212], [9.803, 2.257, 7.89], [6.895, 0.259, 5.887], [3.778, 8.729, 9.273], [2.359, 1.84, 18.072], [0.433, 5.237, 11.803], [10.271, 7.116, 8.102], [10.006, 3.238, 6.571], [0.272, 0.327, 16.214], [2.419, 1.959, 11.853], [5.298, 10.439, 5.889], [3.782, 3.582, 13.181], [6.361, 1.608, 11.194], [10.113, 4.796, 7.017], [2.876, 5.554, 6.723], [8.895, 7.682, 8.76], [7.075, 1.952, 9.773], [4.909, 2.25, 11.158], [4.941, 7.588, 8.969], [0.722, 9.392, 9.771], [7.132, 2.138, 12.522], [8.03, 8.326, 7.556], [3.246, 4.128, 10.493], [1.516, 6.285, 6.138], [6.395, 7.896, 11.585], [1.629, 0.194, 15.269], [4.183, 9.732, 8.054], [8.183, 2.245, 14.939], [0.881, 2.665, 5.922], [4.234, 6.1, 5.999], [9.704, 8.661, 9.807], [0.794, 9.862, 11.328], [4.158, 9.279, 10.766], [2.567, 5.516, 9.954], [3.01, 3.944, 6.529], [10.464, 6.344, 6.678], [6.355, 4.455, 5.315], [4.367, 0.51, 7.092], [1.57, 5.114, 12.923], [0.623, 0.148, 8.742], [6.112, 6.461, 9.117], [2.219, 2.569, 6.841], [7.271, 3.165, 5.729], [0.438, 1.755, 8.939], [4.871, 9.141, 13.274], [9.401, 7.14, 5.672], [5.075, 1.674, 7.995], [10.011, 7.999, 15.748], [9.166, 10.119, 23.487], [1.908, 9.452, 18.704], [7.186, 10.487, 19.336], [5.665, 8.655, 22.094], [9.137, 6.025, 19.774], [2.165, 0.878, 21.907], [2.166, 3.403, 22.095], [7.416, 0.912, 23.863], [7.59, 8.711, 18.544], [2.905, 7.018, 17.811], [4.926, 6.245, 13.032], [7.414, 7.537, 22.384], [3.914, 6.163, 23.855], [4.564, 7.76, 15.905], [6.716, 4.242, 17.712], [2.166, 10.12, 23.488], [3.917, 8.971, 23.915], [9.164, 0.872, 21.904], [3.814, 8.925, 17.508], [2.256, 9.4, 16.129], [9.071, 5.164, 14.515], [2.79, 5.689, 15.11], [8.526, 4.632, 16.88], [0.819, 3.286, 18.412], [3.916, 0.913, 23.858], [2.166, 8.653, 22.096], [7.474, 2.287, 20.248], [5.666, 6.129, 21.902], [2.174, 6.366, 19.658], [3.915, 2.288, 22.388], [9.165, 3.398, 22.099], [5.666, 4.872, 23.484], [7.412, 3.722, 23.914], [3.914, 7.539, 22.385], [9.644, 3.403, 15.578], [7.414, 8.971, 23.91], [4.162, 5.831, 16.539], [3.876, 2.013, 20.338], [0.417, 3.72, 23.914], [10.108, 4.43, 19.503], [5.666, 10.121, 23.487], [9.167, 8.65, 22.096], [0.413, 6.161, 23.864], [9.043, 1.173, 19.469], [3.865, 7.213, 20.342], [9.169, 6.122, 21.903], [2.391, 0.683, 19.722], [2.16, 6.127, 21.905], [3.916, 3.722, 23.913], [7.472, 7.49, 20.26], [0.343, 9.144, 17.229], [0.415, 7.533, 22.389], [9.464, 2.257, 17.901], [5.664, 6.47, 19.769], [0.389, 7.147, 20.174], [0.416, 8.969, 23.915], [7.415, 6.164, 23.855], [5.778, 2.402, 17.939], [2.165, 4.871, 23.487], [7.414, 2.285, 22.389], [5.578, 8.078, 18.534], [4.93, 5.181, 18.435], [0.416, 2.285, 22.388], [5.665, 3.405, 22.093], [7.323, 8.569, 16.612], [7.271, 5.089, 19.419], [0.527, 1.704, 20.038], [5.668, 0.879, 21.906], [9.166, 4.87, 23.487], [0.413, 0.91, 23.859], [3.008, 6.719, 10.922], [9.443, 8.891, 13.463], [7.252, 10.412, 14.21], [2.648, 1.473, 15.299], [0.653, 1.242, 12.219], [5.741, 5.62, 10.46], [9.478, 9.829, 18.562], [2.215, 4.543, 19.132], [4.024, 1.743, 16.859], [4.873, 10.37, 16.262], [9.263, 0.704, 12.975], [6.365, 10.491, 11.384], [5.711, 1.33, 19.729], [8.283, 6.686, 16.005], [2.982, 7.19, 13.158], [8.934, 7.137, 18.06], [4.242, 0.1, 18.749], [9.922, 6.562, 12.378], [7.601, 7.638, 14.333], [6.014, 9.031, 15.012], [0.904, 3.843, 16.503], [0.515, 2.78, 14.116], [2.352, 3.758, 14.542], [6.281, 5.673, 16.336]]}, "structure_after_r2SCAN": {"cell_angstrom": [10.5, 10.5, 29.0], "elements": "O Si O O O O O O O O O O O Si Si Si O O Si Si O O O O Si Si O Si Si O Si O Si O O O O Si O Si Si O O O Si O O O O O Si O O O O O O O Si O Si O Si O O Si Si Si Si O O O O Hf O O O Hf O O O Hf O O Hf O O Hf Hf O O Hf O O O O Hf O O O O Hf Hf O Hf O Hf Hf O Hf O O O Hf O O Hf O O Hf O O O Hf Hf O Hf O O O O Hf Hf O O Hf O O O O O Hf O O Pm O O Zr O O O Zr O O O Zr Zr Pm O O O O Zr O O Zr O", "tags": "10011000111011110011001000001110011011000111110101101001111000011100110012112122211122112221111112212122222121121222112122112111221221122111222111111111111111111111111", "positions_angstrom": [[4.242, 3.773, 15.893], [8.002, 7.991, 5.971], [7.133, 3.147, 7.342], [7.731, 6.79, 9.432], [1.058, 5.342, 10.22], [8.863, 3.274, 5.434], [6.727, 7.056, 5.584], [1.797, 2.548, 8.421], [2.118, 8.649, 9.32], [7.515, 5.623, 12.338], [9.822, 4.318, 11.99], [3.029, 1.208, 6.507], [1.372, 10.305, 13.665], [8.024, 1.462, 13.627], [9.0, 5.484, 12.782], [6.159, 6.354, 11.858], [7.755, 9.486, 5.309], [6.931, 1.698, 5.085], [3.72, 3.066, 11.543], [5.509, 9.278, 11.65], [6.109, 5.636, 7.717], [7.339, 0.576, 7.445], [0.067, 2.04, 10.466], [2.779, 5.827, 8.322], [5.842, 5.8, 6.13], [6.678, 1.872, 8.212], [9.803, 2.257, 7.89], [6.895, 0.259, 5.887], [3.781, 8.733, 9.263], [2.702, 1.979, 17.791], [0.583, 5.339, 11.733], [10.271, 7.116, 8.102], [10.006, 3.238, 6.571], [0.565, 0.377, 16.107], [2.495, 2.035, 11.765], [5.298, 10.439, 5.889], [3.956, 3.659, 13.033], [6.478, 1.641, 11.153], [10.113, 4.796, 7.017], [2.876, 5.554, 6.723], [8.895, 7.682, 8.76], [7.168, 1.979, 9.735], [4.997, 2.208, 11.092], [4.942, 7.587, 8.962], [0.711, 9.408, 9.767], [7.295, 2.256, 12.41], [8.03, 8.326, 7.556], [3.382, 4.144, 10.386], [1.516, 6.285, 6.138], [6.413, 7.938, 11.454], [1.878, 0.246, 15.12], [4.183, 9.732, 8.054], [8.346, 2.498, 14.827], [0.881, 2.665, 5.922], [4.234, 6.1, 5.999], [9.7, 8.669, 9.806], [0.741, 9.891, 11.33], [4.199, 9.361, 10.713], [2.679, 5.536, 9.926], [3.01, 3.944, 6.529], [10.464, 6.344, 6.678], [6.355, 4.455, 5.315], [4.367, 0.51, 7.092], [1.72, 5.241, 12.854], [0.623, 0.161, 8.748], [6.123, 6.467, 9.104], [2.219, 2.569, 6.841], [7.271, 3.165, 5.729], [0.438, 1.768, 8.93], [4.943, 9.162, 13.175], [9.401, 7.14, 5.672], [5.075, 1.674, 7.995], [10.37, 8.113, 15.39], [9.523, 10.335, 23.165], [2.239, 9.609, 18.466], [7.53, 10.753, 18.955], [6.023, 8.872, 21.772], [9.519, 6.258, 19.436], [2.523, 1.095, 21.585], [2.524, 3.62, 21.773], [7.773, 1.129, 23.541], [7.953, 8.956, 18.277], [3.173, 7.139, 17.563], [5.136, 6.292, 13.068], [7.772, 7.753, 22.061], [4.271, 6.38, 23.533], [4.865, 7.871, 15.74], [7.064, 4.44, 17.432], [2.523, 10.337, 23.166], [4.274, 9.187, 23.593], [9.521, 1.089, 21.582], [4.115, 9.061, 17.307], [2.524, 9.424, 15.901], [9.276, 5.306, 14.372], [3.009, 5.847, 14.939], [8.912, 4.937, 16.759], [1.263, 3.486, 18.159], [4.273, 1.129, 23.536], [2.523, 8.87, 21.774], [7.823, 2.516, 19.93], [6.024, 6.346, 21.58], [2.502, 6.487, 19.386], [4.273, 2.504, 22.066], [9.523, 3.615, 21.777], [6.023, 5.089, 23.162], [7.77, 3.939, 23.592], [4.271, 7.756, 22.063], [9.883, 3.534, 15.498], [7.772, 9.187, 23.588], [4.463, 5.946, 16.275], [4.218, 2.244, 20.029], [0.774, 3.936, 23.592], [10.614, 4.732, 19.224], [6.024, 10.338, 23.165], [9.524, 8.866, 21.774], [0.77, 6.377, 23.542], [9.395, 1.401, 19.142], [4.191, 7.392, 20.026], [9.526, 6.339, 21.581], [2.754, 0.846, 19.436], [2.517, 6.344, 21.583], [4.274, 3.939, 23.591], [7.852, 7.726, 19.948], [0.644, 9.148, 17.066], [0.772, 7.75, 22.067], [9.795, 2.514, 17.565], [6.016, 6.681, 19.462], [0.754, 7.398, 19.883], [0.774, 9.186, 23.593], [7.772, 6.38, 23.533], [6.093, 2.59, 17.622], [2.522, 5.088, 23.165], [7.772, 2.502, 22.067], [5.93, 8.295, 18.29], [5.297, 5.359, 18.167], [0.773, 2.501, 22.066], [6.023, 3.621, 21.771], [7.642, 8.687, 16.376], [7.649, 5.357, 19.12], [0.867, 1.948, 19.74], [6.026, 1.095, 21.584], [9.523, 5.087, 23.165], [0.771, 1.127, 23.537], [3.128, 6.746, 10.893], [9.862, 8.971, 13.186], [7.146, 10.75, 14.204], [2.878, 1.54, 15.104], [0.727, 1.391, 12.21], [5.77, 5.619, 10.45], [9.831, 10.048, 18.354], [2.695, 4.664, 18.838], [4.341, 1.878, 16.542], [5.092, 10.462, 16.077], [9.36, 0.74, 13.039], [6.481, 10.525, 11.356], [6.044, 1.562, 19.407], [8.664, 6.911, 15.736], [3.216, 7.237, 13.072], [9.471, 7.487, 17.771], [4.577, 0.243, 18.572], [10.094, 6.675, 12.242], [7.93, 7.874, 14.056], [6.278, 9.098, 14.782], [1.229, 4.036, 16.263], [0.683, 2.86, 13.988], [2.534, 3.901, 14.375], [6.601, 5.782, 16.037]]}, "notes_on_the_results": {"known_limit": "Where our DFT code holds a lanthanide's 4f shell in the core, it uses pslibrary's PAW files with an added f projector. That projector was set by agreement with VASP, so a repeat in VASP isn't wholly independent. "}, "run_times": ["melt and quench of 2 cells with the learned potential PET-MAD, 64 runs (167 atoms): 2,367 to 5,759 s each on 4 vCPUs (AMD EPYC, Intel Xeon).", "r²SCAN relaxation in our DFT code, 127 runs (167 atoms): 127 to 958 s each on 16 vCPUs (AMD EPYC, Intel Xeon).", "HSE06 single point in our DFT code, 4 runs (167 atoms): 510 to 1,216 s each on 16 vCPUs (AMD EPYC, Intel Xeon)."]}